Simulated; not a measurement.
{"material": "amorphous SiO₂/largely crystalline HfO₂ with an oxide layer of 50% U and 50% Zr", "family": "dipole layers between amorphous silica and largely crystalline hafnia", "design": {"dopant": "U", "codopant": "Zr", "share": 50}, "added_cations_1e14_per_cm2": {"U": 3.63, "Zr": 3.63}, "method": "Learned potentials made this structure. NEP89 quenched the two films, and PET-MAD relaxed them, and then, with every mass set to 25 u, melted the middle of the stack at 5000 K, held it at 3200 K for 4.5 ps, cooled it to 1400 K in 9 ps and then to 100 K, and relaxed it. r²SCAN at 500 eV (PAW, Γ point, dipole correction) then relaxed it for up to 12 steps, towards 0.12 eV/Å. Atoms tagged 0 stayed where the potentials put them, and those tagged 2 moved as one body. The undoped stacks' and crystalline oxides' values were calculated beforehand in the DFT code, with the same PAW files. A threshold shift is the vacuum step of a blank, which is the same stack with a layer of HfO₂, less this stack's.", "check_against_measurements": "This method missed its check: for six elements, differences between mean shifts were 0.32 V off, where 0.25 was allowed and predicting no change gives 0.44. That supports a large change's direction, and not its size. The other quantities are unchecked. No measured shift was compared for U. No measured shift was compared for Zr.", "limits": "There is no silicon channel, gate metal or fixed charge, and the layer was put at the interface by hand. The potentials have no explicit long-range electrostatics. PET-MAD's energies favour large dipoles more than r²SCAN's do, so it probably exaggerates differences between layers. The slab's free faces can set its gap. The melt's height is fixed by an assumed volume for each oxide, which the added thickness mostly repeats.", "note": "This is one small glass. Its step scatters from glass to glass by 0.6 to 1.2 V, depending on the layer, so only the mean of many is a prediction. A state's shares are as the DFT code divides it among the atoms, and another division would give other shares.", "zero_of_the_shifts": "The blank only adds HfO₂ to HfO₂, which should shift nothing, yet its vacuum step lies 0.26 ± 0.05 V from that of the stack with no layer, for an unknown cause. So the zero of these shifts is unsure by about that much, and those from the blank were mostly more negative than the measured ones. This layer's mean shift is negative from the blank and positive from the stack with no layer, so the calculation doesn't show which way it moves a threshold.", "threshold_shift_of_all_cells_V": {"mean": -0.184, "standard_error": 0.067, "cells": 123, "mean_from_the_stack_with_no_layer": 0.084}, "r2SCAN": {"vacuum_step_hafnia_less_silica_eV": 0.073, "slab_gap_eV": 0.849, "highest_filled_state_shares": {"O": 0.94, "Si": 0.0, "Hf": 0.06, "Zr": 0.0, "U": 0.0}, "lowest_empty_state_shares": {"O": 0.09, "Si": 0.0, "Hf": 0.0, "Zr": 0.0, "U": 0.9}, "threshold_shift_V": -1.456, "largest_force_left_eV_per_angstrom": 0.196, "dopants": {"U": {"effective_coordination_number": 4.41, "oxygen_bond_angstrom": 2.022, "share_of_its_oxygens_on_Si": 0.06, "share_of_its_oxygens_on_Hf": 0.67}, "Zr": {"effective_coordination_number": 5.12, "oxygen_bond_angstrom": 2.074, "share_of_its_oxygens_on_Si": 0.3, "share_of_its_oxygens_on_Hf": 0.45}}, "Si_O_Si_bridges": 44, "oxygens_on_one_Si": 8, "O_O_bonds": 0}, "structure_from_the_learned_potentials": {"cell_angstrom": [10.5, 10.5, 30.0], "elements": "O O O O O O O O Si O Si O O O Si O Si O O Si O Si O O Si Si Si O O O Si O O O Si O Si O O O Si O O O O O O O O Si Si Si Si O Si O O O O Si O O Si O Si O Si O O O Si Si Hf O O Hf Hf O O O O Hf O O O O O Hf O Hf O O O O Hf O O Hf O Hf O Hf O O O O O O Hf O O O O Hf Hf Hf O Hf O O Hf O O O Hf O Hf O O O Hf Hf O O Hf O Hf O O O Hf O Hf O O O Zr O U O O O O O U Zr O O Zr U O O U O Zr O O O O O O O", "tags": "0010101011011011001010000001111001010101011010001010001011110011101010112121222212122121111211212112121222112222121121221121221221221121111212111111111111111111111111111111", "positions_angstrom": [[5.346, 7.885, 5.597], [6.791, 5.822, 5.998], [7.262, 9.948, 10.556], [0.037, 2.566, 6.813], [7.783, 6.602, 15.213], [3.437, 4.273, 8.232], [9.273, 5.842, 13.056], [1.665, 0.792, 5.844], [4.244, 9.094, 11.505], [7.661, 1.929, 10.286], [1.586, 2.216, 6.607], [7.26, 4.429, 10.09], [1.043, 9.593, 10.792], [2.336, 8.826, 7.343], [8.007, 0.542, 9.6], [1.884, 3.544, 10.137], [7.77, 0.373, 6.445], [4.191, 5.452, 5.973], [10.463, 5.953, 15.301], [1.474, 7.513, 7.82], [5.665, 2.702, 11.709], [8.383, 5.905, 6.267], [7.542, 0.557, 8.041], [5.347, 9.317, 7.793], [9.937, 8.491, 6.057], [5.214, 8.133, 8.908], [2.143, 9.734, 5.982], [1.032, 3.982, 12.642], [4.273, 9.023, 14.994], [4.167, 8.757, 9.919], [10.473, 0.246, 11.147], [5.153, 6.782, 7.992], [8.458, 3.424, 8.132], [2.566, 2.446, 18.881], [2.932, 2.97, 9.047], [4.333, 0.21, 11.705], [5.375, 6.476, 6.395], [8.329, 7.628, 11.52], [8.534, 5.994, 7.892], [2.895, 8.268, 11.921], [9.028, 3.075, 6.634], [7.996, 3.365, 12.5], [9.49, 5.466, 10.218], [8.937, 9.77, 6.146], [0.46, 7.15, 11.623], [9.098, 7.178, 5.52], [3.725, 9.862, 5.541], [1.899, 6.135, 7.04], [9.596, 0.323, 9.766], [8.52, 4.809, 9.002], [7.029, 8.428, 11.038], [2.922, 4.879, 6.801], [5.168, 9.394, 6.164], [10.449, 7.977, 7.511], [7.924, 2.969, 14.087], [0.84, 8.941, 5.278], [6.526, 7.675, 9.722], [0.782, 1.612, 11.399], [9.584, 0.019, 12.46], [1.652, 2.93, 11.627], [6.382, 10.398, 5.732], [2.355, 1.893, 7.993], [1.569, 8.08, 10.916], [4.071, 2.101, 9.806], [7.129, 3.168, 11.133], [8.192, 1.866, 5.937], [4.349, 1.814, 11.378], [2.261, 3.598, 6.009], [1.763, 7.411, 9.425], [8.988, 4.465, 5.782], [9.5, 6.454, 11.549], [9.268, 6.723, 14.49], [3.939, 2.396, 24.297], [9.382, 0.718, 20.729], [2.65, 4.149, 24.667], [1.48, 6.165, 17.016], [1.273, 4.147, 23.197], [0.151, 9.398, 22.901], [7.931, 5.891, 22.707], [7.925, 9.392, 22.706], [2.001, 9.461, 18.765], [3.936, 9.396, 24.298], [0.671, 6.028, 18.997], [5.404, 5.896, 22.899], [5.09, 7.646, 24.718], [2.857, 5.277, 18.318], [2.677, 9.396, 22.715], [9.579, 7.282, 18.96], [4.743, 2.249, 14.524], [0.383, 9.773, 17.5], [1.475, 1.012, 21.035], [7.895, 7.644, 24.659], [6.814, 3.797, 14.943], [6.2, 3.581, 17.41], [1.272, 7.648, 23.199], [3.876, 7.218, 20.163], [2.644, 0.646, 24.669], [2.934, 9.029, 20.469], [4.986, 0.673, 17.288], [3.941, 5.896, 24.295], [7.744, 6.894, 18.294], [6.524, 4.147, 23.192], [9.557, 9.37, 18.882], [10.336, 7.648, 24.722], [5.092, 4.146, 24.72], [2.647, 7.649, 24.67], [1.555, 7.638, 21.079], [6.557, 7.901, 21.034], [9.184, 9.396, 24.29], [2.681, 5.9, 22.714], [0.154, 2.398, 22.901], [5.4, 9.398, 22.902], [9.387, 3.158, 14.843], [9.186, 2.397, 24.291], [0.672, 4.148, 14.582], [8.181, 9.454, 20.62], [5.087, 0.647, 24.722], [4.507, 4.106, 18.555], [7.894, 0.648, 24.655], [10.334, 0.647, 24.719], [3.744, 9.254, 17.071], [2.774, 7.587, 16.805], [7.897, 4.149, 24.668], [10.045, 0.084, 15.814], [6.517, 0.648, 23.19], [7.928, 2.405, 22.707], [5.882, 7.653, 19.22], [0.156, 5.899, 22.906], [10.338, 4.145, 24.721], [6.715, 0.492, 21.093], [1.271, 0.647, 23.197], [9.186, 5.895, 24.293], [3.138, 2.516, 12.221], [3.836, 4.346, 20.555], [6.52, 7.648, 23.189], [3.851, 3.335, 16.641], [2.356, 5.836, 20.318], [6.964, 9.496, 19.011], [9.255, 3.245, 19.357], [2.679, 2.394, 22.715], [3.357, 2.347, 20.764], [5.401, 2.398, 22.902], [5.589, 0.454, 19.457], [3.97, 0.404, 20.744], [0.156, 7.795, 17.178], [4.493, 9.229, 19.01], [7.004, 5.435, 16.94], [7.023, 9.29, 14.666], [4.153, 4.066, 14.43], [1.295, 3.882, 20.987], [5.598, 8.122, 16.986], [2.427, 5.141, 15.161], [8.762, 4.688, 17.186], [1.922, 2.501, 14.912], [2.132, 2.156, 16.893], [9.31, 2.825, 17.248], [0.275, 1.465, 18.042], [7.856, 1.532, 17.096], [6.144, 1.926, 16.21], [0.008, 2.217, 20.374], [5.118, 2.434, 19.626], [9.184, 7.73, 20.783], [5.803, 7.804, 14.949], [2.261, 0.139, 16.524], [8.915, 10.178, 14.314], [5.618, 5.724, 18.548], [7.542, 1.402, 14.369], [9.536, 8.262, 14.214], [5.697, 8.463, 12.08], [5.249, 5.937, 15.524], [0.764, 3.79, 16.78], [4.359, 5.232, 13.049]]}, "structure_after_r2SCAN": {"cell_angstrom": [10.5, 10.5, 30.0], "elements": "O O O O O O O O Si O Si O O O Si O Si O O Si O Si O O Si Si Si O O O Si O O O Si O Si O O O Si O O O O O O O O Si Si Si Si O Si O O O O Si O O Si O Si O Si O O O Si Si Hf O O Hf Hf O O O O Hf O O O O O Hf O Hf O O O O Hf O O Hf O Hf O Hf O O O O O O Hf O O O O Hf Hf Hf O Hf O O Hf O O O Hf O Hf O O O Hf Hf O O Hf O Hf O O O Hf O Hf O O O Zr O U O O O O O U Zr O O Zr U O O U O Zr O O O O O O O", "tags": "0010101011011011001010000001111001010101011010001010001011110011101010112121222212122121111211212112121222112222121121221121221221221121111212111111111111111111111111111111", "positions_angstrom": [[5.346, 7.885, 5.597], [6.791, 5.822, 5.998], [7.351, 9.916, 10.56], [0.037, 2.566, 6.813], [7.828, 6.305, 15.088], [3.437, 4.273, 8.232], [9.222, 5.74, 12.93], [1.665, 0.792, 5.844], [4.222, 9.184, 11.476], [7.084, 1.887, 10.109], [1.586, 2.216, 6.607], [7.263, 4.462, 10.08], [0.767, 9.511, 10.54], [2.336, 8.826, 7.343], [7.892, 0.613, 9.61], [1.805, 3.486, 10.083], [7.77, 0.373, 6.445], [4.191, 5.452, 5.973], [10.488, 5.593, 15.15], [1.474, 7.513, 7.82], [5.563, 2.97, 11.776], [8.383, 5.905, 6.267], [7.542, 0.557, 8.041], [5.347, 9.317, 7.793], [9.937, 8.491, 6.057], [5.214, 8.133, 8.908], [2.143, 9.734, 5.982], [0.832, 3.848, 12.536], [4.334, 8.656, 14.713], [4.174, 8.8, 9.901], [10.425, 0.253, 11.123], [5.153, 6.782, 7.992], [8.458, 3.424, 8.132], [2.769, 2.097, 18.51], [2.932, 2.97, 9.047], [4.373, 0.307, 11.698], [5.375, 6.476, 6.395], [8.322, 7.603, 11.496], [8.534, 5.994, 7.892], [2.788, 8.477, 11.852], [9.028, 3.075, 6.634], [8.09, 3.048, 12.274], [9.522, 5.452, 10.166], [8.937, 9.77, 6.146], [0.463, 7.135, 11.608], [9.098, 7.178, 5.52], [3.725, 9.862, 5.541], [1.899, 6.135, 7.04], [9.475, 0.736, 9.889], [8.52, 4.809, 9.002], [7.023, 8.418, 11.027], [2.922, 4.879, 6.801], [5.168, 9.394, 6.164], [10.449, 7.977, 7.511], [7.949, 2.632, 13.85], [0.84, 8.941, 5.278], [6.534, 7.68, 9.701], [0.982, 1.417, 11.43], [9.603, -0.083, 12.458], [1.606, 2.874, 11.57], [6.382, 10.398, 5.732], [2.355, 1.893, 7.993], [1.5, 8.116, 10.854], [4.087, 2.155, 9.825], [7.032, 3.17, 11.047], [8.192, 1.866, 5.937], [4.345, 1.919, 11.407], [2.261, 3.598, 6.009], [1.786, 7.381, 9.412], [8.988, 4.465, 5.782], [9.507, 6.435, 11.493], [9.329, 6.485, 14.409], [4.052, 2.01, 23.995], [9.53, 0.3, 20.63], [2.763, 3.763, 24.365], [1.648, 5.812, 16.778], [1.386, 3.762, 22.895], [0.264, 9.013, 22.598], [8.044, 5.506, 22.404], [8.039, 9.007, 22.404], [2.171, 9.106, 18.44], [4.049, 9.01, 23.995], [0.814, 5.622, 18.739], [5.517, 5.511, 22.597], [5.203, 7.26, 24.416], [3.023, 4.952, 18.049], [2.79, 9.011, 22.412], [9.772, 6.914, 18.768], [4.728, 2.138, 14.198], [0.476, 9.416, 17.268], [1.611, 0.656, 20.692], [8.008, 7.259, 24.356], [6.84, 3.555, 14.604], [6.3, 3.225, 17.151], [1.386, 7.263, 22.897], [4.014, 6.867, 19.886], [2.758, 0.261, 24.366], [3.08, 8.667, 20.2], [4.785, 0.387, 16.904], [4.054, 5.51, 23.993], [7.968, 6.501, 18.048], [6.638, 3.762, 22.89], [9.72, 9.01, 18.697], [10.449, 7.263, 24.42], [5.205, 3.761, 24.417], [2.76, 7.263, 24.368], [1.678, 7.284, 20.749], [6.684, 7.535, 20.733], [9.297, 9.01, 23.988], [2.794, 5.514, 22.411], [0.267, 2.013, 22.599], [5.513, 9.013, 22.6], [9.405, 2.701, 14.59], [9.299, 2.012, 23.988], [0.675, 3.767, 14.504], [8.311, 9.068, 20.35], [5.2, 0.262, 24.419], [4.656, 3.774, 18.3], [8.007, 0.263, 24.352], [10.447, 0.262, 24.416], [3.751, 8.946, 16.844], [2.94, 7.205, 16.494], [8.01, 3.764, 24.365], [9.876, 0.017, 15.82], [6.63, 0.262, 22.887], [8.041, 2.019, 22.404], [6.011, 7.293, 18.95], [0.27, 5.514, 22.604], [10.452, 3.76, 24.418], [6.839, 0.115, 20.78], [1.384, 0.262, 22.895], [9.299, 5.51, 23.99], [3.121, 2.668, 12.194], [3.948, 3.956, 20.282], [6.633, 7.262, 22.886], [4.029, 3.03, 16.331], [2.492, 5.467, 20.062], [7.104, 9.113, 18.698], [9.184, 2.608, 19.076], [2.792, 2.008, 22.413], [3.467, 1.963, 20.475], [5.514, 2.013, 22.599], [5.749, 0.105, 19.17], [4.112, 0.04, 20.449], [0.326, 7.447, 16.961], [4.629, 8.881, 18.712], [7.243, 5.03, 16.789], [7.087, 8.862, 14.38], [4.439, 4.033, 14.228], [1.385, 3.483, 20.66], [5.685, 7.813, 16.674], [2.49, 4.737, 14.932], [8.851, 3.989, 16.879], [1.887, 2.017, 14.712], [2.32, 1.772, 16.599], [9.346, 2.079, 16.97], [0.432, 1.042, 17.936], [7.648, 1.059, 16.961], [6.049, 1.645, 15.951], [0.063, 1.822, 20.134], [5.242, 2.06, 19.321], [9.307, 7.347, 20.558], [5.793, 7.395, 14.719], [2.202, -0.294, 16.17], [8.872, 9.903, 14.239], [5.831, 5.344, 18.378], [7.432, 1.106, 14.177], [9.667, 8.045, 14.28], [5.658, 8.493, 12.014], [5.356, 5.475, 15.596], [0.846, 3.304, 16.584], [4.729, 5.599, 13.21]]}, "run_times": ["melt and quench of 2 cells with the learned potential PET-MAD, 64 runs (172 atoms): 4,223 to 6,069 s each on 4 vCPUs (AMD EPYC).", "r²SCAN relaxation, 127 runs (172 atoms): 439 to 5,403 s each on 16 vCPUs (AMD EPYC, Intel Xeon).", "HSE06 single point, 4 runs (172 atoms): 706 to 1,193 s each on 16 vCPUs (AMD EPYC, Intel Xeon)."]}